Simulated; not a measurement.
{"formula": "Ca2Fe2O5", "space_group": "Fmmm", "property": "electric field gradients and quadrupole couplings", "method": {"name": "r²SCAN+U (U = 2.5 eV on Fe)", "program": "dft", "known_error": "In our tests on 74 crystals, none a known magnet or with a U, 83 quadrupole couplings lay typically 10% from the measured ones, but small ones can be far off, and in four salts with nearly degenerate d orbitals Fe's Mössbauer splittings were mostly 1.6 to 3 times too large."}, "notes": ["The gradients are for atoms at rest. Vzz is the tensor's principal value of largest size. A coupling is the size of eQVzz/h, for the isotope's tabulated quadrupole moment Q (Stone, IAEA, INDC(NDS)-0833, 2021). A site's number counts its element's sites in the structure's order.", "The gradients are those of the magnetic state, whose order, uneven filling of the orbitals or slight distortion can give a site a gradient or an asymmetry that the structure's symmetry forbids. Where it makes a site's atoms differ, the largest is given. An NQR line leaves out the hyperfine field of that order, which would split it.", "The remaining notes are on the crystal's structure and ground state.", "In our tests on oxides, the gap in r²SCAN with a U missed measured ones by 0.5 eV on average, and was about as often too wide as too narrow.", "r²SCAN+U can choose the wrong magnetic order, or give one to a crystal that really has none."], "caution": "Some of these results are doubtful; see the notes after them.", "values": {"sites": {"Ca": {"Vzz_1e21_V_per_m2": 1.41, "asymmetry": 0.61, "isotope": "43Ca", "quadrupole_coupling_size_MHz": 1.39, "highest_NQR_line_MHz": 0.286}, "Fe1": {"Vzz_1e21_V_per_m2": 6.58, "asymmetry": 0.29}, "Fe2": {"Vzz_1e21_V_per_m2": 9.32, "asymmetry": 0.76}, "O1": {"Vzz_1e21_V_per_m2": 4.41, "asymmetry": 0.06, "Vzz_axis": "along b (towards a neighbouring Fe)", "isotope": "17O", "quadrupole_coupling_size_MHz": 2.73, "highest_NQR_line_MHz": 0.818}, "O2": {"Vzz_1e21_V_per_m2": 3.84, "asymmetry": 0.98, "isotope": "17O", "quadrupole_coupling_size_MHz": 2.37, "highest_NQR_line_MHz": 0.63}, "O3": {"Vzz_1e21_V_per_m2": 4.07, "asymmetry": 0.14, "Vzz_axis": "along a (towards a neighbouring Fe)", "isotope": "17O", "quadrupole_coupling_size_MHz": 2.52, "highest_NQR_line_MHz": 0.753}, "O4": {"Vzz_1e21_V_per_m2": 4.34, "asymmetry": 0.25, "Vzz_axis": "at 21° to its shortest bond (to Fe)", "isotope": "17O", "quadrupole_coupling_size_MHz": 2.69, "highest_NQR_line_MHz": 0.796}}}, "structure": {"cell": {"a": 7.761, "b": 7.92, "c": 14.671}, "sites": [["Ca", "16m", 0, 0.2218, 0.1441], ["Fe", "8d", 0.25, 0, 0.25], ["Fe", "8g", 0.3177, 0, 0], ["O", "8f", 0.25, 0.25, 0.25], ["O", "8h", 0, 0.3305, 0], ["O", "8i", 0, 0, 0.2704], ["O", "16n", 0.2011, 0, 0.1093]], "relaxed_in": "r²SCAN+U (U = 2.5 eV on Fe)", "starting_structure": "a calculated one from the Alexandria database"}, "ground_state": {"method": "r²SCAN+U", "program": "dft", "energy_above_hull_meV_per_atom": 18, "magnetic_order": "antiferromagnetic"}, "notes_on_the_results": {"notes": ["By Löwdin's projections, O1's p orbital along the axis of Vzz holds 1.66 electrons, and the two across it 1.75 each on average; O3's p orbital along the axis of Vzz holds 1.67 electrons, and the two across it 1.75 each on average; O4's p orbital along the axis of Vzz holds 1.65 electrons, and the two across it 1.74 each on average. These counts move charge from anions to cations, so they compare only between sites with like neighbours, and to about 0.03 electron. In our tests an imbalance of under 0.2 electron followed the gradient poorly.", "Where the asymmetry is near 1, Vzz's sign and axis say little.", "The remaining notes are on the crystal's structure and ground state.", "The crystal lies 18 meV per atom above another structure of this formula, a measured one (COD 7229416) in space group Pnma."]}, "run_times": {"this_property": ["r²SCAN+U single point with electric field gradients (36 atoms, 100 k-points, spin-polarised): 68 s on 16 vCPUs (AMD EPYC).", "r²SCAN+U single point (36 atoms, 100 k-points, spin-polarised): 79 s on 16 vCPUs (AMD EPYC).", "Together these used 39 vCPU-minutes."]}}